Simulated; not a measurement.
{"formula": "Ac2SnI2", "space_group": "R-3m", "property": "relaxed structure and formation energy", "method": {"name": "r²SCAN+rVV10", "program": "our DFT code", "known_error": "On layered crystals in our tests, it missed measured formation enthalpies by 0.08 eV per atom and volumes by 1.9% on average."}, "notes": ["A learned potential took the relaxation's first steps, and DFT finished it. No distortion of lower symmetry was looked for, except any that an order of spins or orbitals brings, so the crystal may be unstable against one.", "The values with spin–orbit coupling rest on a further run, with no atom moved. All the others leave it out. In our tests on six compounds, our DFT code and VASP differed by 0.01 eV per atom on average in the coupling's effect on the formation energy.", "The hull is built from a list of measured and predicted phases of these elements, in the same method. Most of those were relaxed by a learned potential and then loosely by DFT, which in a few left the potential's cell as it was.", "The formation energy is relative to fcc Ac, grey Sn and solid I₂.", "Our list of phases has no other structure of this formula, so none was compared.", "Actinium has no stable isotope, so this crystal is radioactive.", "With spin–orbit coupling a gap in r²SCAN+rVV10 is usually too narrow, so it needn't be nearer the real one than the gap without."], "caution": "Some of these results are doubtful; see the notes after them.", "values": {"formation_energy_eV_per_atom": -1.412, "energy_above_hull_meV_per_atom": 0, "cohesive_energy_eV_per_atom": 4.22, "band_gap_eV": 0.57, "gap_is_direct": false, "least_direct_gap_eV": 0.66, "density_g_per_cm3": 6.23, "volume_Å3_per_atom": 44.03, "magnetic_order": "none", "formation_energy_with_spin_orbit_eV_per_atom": -1.401, "band_gap_with_spin_orbit_eV": 0.44, "least_direct_gap_with_spin_orbit_eV": 0.61, "dimensions_of_bonding": 2, "is_polar": false, "nearest_neighbours_Å": {"Ac–Sn": 3.33, "Ac–I": 3.44}, "neighbours": {"Ac": "3 Sn at 3.33 Å and 3 I at 3.44 Å", "Sn": "6 Ac at 3.33 Å [octahedron]", "I": "3 Ac at 3.44 Å"}, "lowest_mixture_of_other_formulas": [{"formula": "AcI3", "space_group": "P6_3/m", "share_of_atoms": 0.533, "formation_energy_eV_per_atom": -1.845, "structure_is_by_analogy": true}, {"formula": "Ac4Sn3", "space_group": "I-43d", "share_of_atoms": 0.467, "formation_energy_eV_per_atom": -0.882, "structure_is_by_analogy": true}], "energy_above_that_mixture_meV_per_atom": -17}, "structure": {"cell": {"a": 4.814, "c": 32.911}, "sites": [["Ac", "6c", 0, 0, 0.3891], ["Sn", "3a", 0, 0, 0], ["I", "6c", 0, 0, 0.2162]], "relaxed_in": "r²SCAN+rVV10", "before_relaxation": {"source": "a calculated one from the Open Quantum Materials Database", "space_group": "R-3m", "cell": {"a": 4.842, "c": 34.783}, "sites": [["Ac", "6c", 0, 0, 0.3862], ["Sn", "3a", 0, 0, 0], ["I", "6c", 0, 0, 0.2226]]}}, "notes_on_the_results": {"notes": ["With a gap as narrow as this crystal's, r²SCAN+rVV10 can put the wrong valley lowest, as it does in Ge.", "Through its 3 I, Ac shares corners with 6 Ac (Ac–I–Ac 89°). That count leaves out Sn.", "The strongest bonds, judged by their lengths, form layers, and the shortest contact between those is I–I at 4.28 Å.", "No moments survive from a start with parallel spins.", "The band gap is indirect, from Γ to the zone-boundary point k = (0, 0.5, 1). The least direct gap lies at the zone-boundary point k = (0, 0.5, 1). Here k is in the reciprocal axes of the conventional cell.", "At its size, the gap in r²SCAN+rVV10 is typically 20 to 40% too narrow, by our tests, and can be under half the real one."]}, "run_times": {"relaxation_and_ground_state": ["The learned potential PET-MAD, first guess at the structure, which DFT may not use (5 atoms): 11 s on 4 vCPUs (AMD EPYC).", "Our DFT code, r²SCAN+rVV10 single point, 3 runs (5 atoms): from 22 s (50 k-points) to 43 s (49 k-points, spin-polarised) on 4 vCPUs (Intel Xeon), summing to 91 s.", "Our DFT code, r²SCAN+rVV10 relaxation (5 atoms, 100 k-points, 10 steps): 13 s on one H100 GPU.", "Our DFT code, r²SCAN+rVV10 relaxation (5 atoms, 242 k-points, 2 steps): 88 s on 4 vCPUs (Intel Xeon Platinum 8259CL).", "Our DFT code, r²SCAN+rVV10 single point with band energies, 2 runs (5 atoms, 121 k-points): 7 s (bands at 81 k-points) and 7 s (bands at 54 k-points) on 16 vCPUs (AMD EPYC).", "Our DFT code, r²SCAN+rVV10 single point with band energies, 2 runs (5 atoms, 121 k-points, bands at 12 k-points): 14 to 23 s each on 4 vCPUs.", "Our DFT code, r²SCAN+rVV10+SOC single point with band energies (5 atoms, 50 k-points, bands at 9 k-points): 5 s on one H100 GPU.", "Our DFT code, r²SCAN+rVV10+SOC single point with band energies (5 atoms, 50 k-points, with a search for the band edges over many further k-points): 10 min on 4 vCPUs (AMD EPYC 7R43).", "Together these used 60 vCPU-minutes and 17 s of an H100."]}}